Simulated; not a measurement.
{"formula": "Gd3WO6Cl3", "space_group": "P6_3/m", "property": "electric field gradients and quadrupole couplings", "method": {"name": "r²SCAN", "program": "dft", "known_error": "In our tests on 74 crystals, none a known magnet or with a U, 83 quadrupole couplings lay typically 10% from the measured ones, but small ones can be far off, and in four salts with nearly degenerate d orbitals Fe's Mössbauer splittings were mostly 1.6 to 3 times too large."}, "notes": ["The gradients are for atoms at rest. Vzz is the tensor's principal value of largest size. A coupling is the size of eQVzz/h, for the isotope's tabulated quadrupole moment Q (Stone, IAEA, INDC(NDS)-0833, 2021).", "Spin–orbit coupling is left out, which can move the gradients at and beside Gd and W. In our tests it moved some heavy elements' by next to nothing, and Bi's in Bi₂Se₃ by over half.", "The gradient at Gd is less sure than the known error says: in our tests on three metals, Gd's was 0.4 to 1.6 times the measured one.", "We haven't compared a gradient at W with measurement, so the known error doesn't cover it.", "The gradients are those of the magnetic state, whose order, uneven filling of the orbitals or slight distortion can give a site a gradient or an asymmetry that the structure's symmetry forbids. Where it makes a site's atoms differ, the largest is given. An NQR line leaves out the hyperfine field of that order, which would split it.", "The remaining notes are on the crystal's structure and ground state.", "In a wide-gap oxide of Ti, V, Nb, Ta, Mo or W, the gap in r²SCAN is typically 0 to 15% below the measured edge of absorption, by our tests.", "r²SCAN can choose the wrong magnetic order, or give one to a crystal that really has none."], "caution": "The crystal's structure or ground state is in some doubt; see the notes after the results.", "values": {"sites": {"Gd": {"Vzz_1e21_V_per_m2": -2.92, "asymmetry": 0.45, "isotope": "155Gd", "quadrupole_coupling_size_MHz": 89.6, "highest_NQR_line_MHz": 46.3}, "W": {"Vzz_1e21_V_per_m2": -50.6, "asymmetry": 0.0}, "O": {"Vzz_1e21_V_per_m2": 3.48, "asymmetry": 0.76, "isotope": "17O", "quadrupole_coupling_size_MHz": 2.16, "highest_NQR_line_MHz": 0.593}, "Cl": {"Vzz_1e21_V_per_m2": -3.97, "asymmetry": 0.55, "Vzz_axis": "at right angles to c", "isotope": "35Cl", "quadrupole_coupling_size_MHz": 7.84, "highest_NQR_line_MHz": 4.11}}}, "structure": {"cell": {"a": 9.151, "c": 5.276}, "sites": [["Gd", "6h", 0.4058, 0.0892, 0.25], ["W", "2c", "1/3", "2/3", 0.25], ["O", "12i", 0.1585, 0.5239, 0.0161], ["Cl", "6h", 0.0487, 0.8072, 0.25]], "relaxed_in": "r²SCAN", "starting_structure": "a calculated one from the Materials Project"}, "ground_state": {"method": "r²SCAN", "program": "dft", "energy_above_hull_meV_per_atom": 0, "magnetic_order": "ferromagnetic", "kind_of_order_is_decided_in_this_method": false}, "notes_on_the_results": {"notes": ["By Löwdin's projections, Cl's p orbital along the axis of Vzz holds 1.87 electrons, and the two across it 1.79 each on average. These counts move charge from anions to cations, so they compare only between sites with like neighbours, and to about 0.03 electron. In our tests an imbalance of under 0.2 electron followed the gradient poorly.", "The remaining notes are on the crystal's structure and ground state.", "The magnetic order is undecided, since the lowest states are too close to rank with confidence."]}, "run_times": {"this_property": ["r²SCAN single point with electric field gradients (26 atoms, 112 k-points, spin-polarised): 45 s on 16 vCPUs (Intel Xeon).", "r²SCAN single point (26 atoms, 112 k-points, spin-polarised): 57 s on 16 vCPUs (Intel Xeon).", "Together these used 27 vCPU-minutes."]}}